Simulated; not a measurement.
{"formula": "NbB2", "space_group": "P6/mmm", "property": "cell", "units": {"volume": "Å³ per atom", "a": "Å", "c": "Å"}, "notes": ["A calculated cell leaves out zero-point and thermal expansion, unless its method names them.", "The starting structure is a calculated one from the Materials Project, with 3 atoms in the primitive cell.", "A method without structure_from relaxed the crystal itself. Its time sums all of its runs on this crystal, with any search of magnetic orders. A method with structure_from starts from that ground state, whose runs its time leaves out, and so does one with relaxed_again_from, which then relaxes the crystal by its own method. Runs on elements and free atoms, which many crystals share, are mostly left out too. Machines differ, so like runs' times can differ severalfold. K-points are counted before symmetry."], "calculated": {"learned potentials": [{"method": "MACE-MPA-0 (a learned potential that was trained on PBE), at its own relaxed structure and not DFT's", "program": "UPET 0.3.1; MACE 0.3.16; ASE 3.30", "calculation": "a look by learned potentials", "values": {"volume": 9.54}, "vCPU_hours": 0.24, "longest_run": "The learned potentials MACE-MPA-0, PET-MAD, PET-OMat and PET-OMATPES, relaxation in each (11 atoms): 29 s on 4 vCPUs (Intel Xeon)", "time_is_shared_with": ["PET-MAD", "PET-OMATPES", "PET-OMat"]}, {"method": "PET-MAD (a learned potential that was trained on r²SCAN), at its own relaxed structure and not DFT's", "program": "UPET 0.3.1; MACE 0.3.16; ASE 3.30", "calculation": "a look by learned potentials", "values": {"volume": 9.33}, "vCPU_hours": 0.24, "longest_run": "The learned potentials MACE-MPA-0, PET-MAD, PET-OMat and PET-OMATPES, relaxation in each (11 atoms): 29 s on 4 vCPUs (Intel Xeon)", "time_is_shared_with": ["PET-OMATPES", "PET-OMat", "MACE-MPA-0"]}, {"method": "PET-OMat (a learned potential that was trained on PBE), at its own relaxed structure and not DFT's", "program": "UPET 0.3.1; MACE 0.3.16; ASE 3.30", "calculation": "a look by learned potentials", "values": {"volume": 9.35}, "vCPU_hours": 0.24, "longest_run": "The learned potentials MACE-MPA-0, PET-MAD, PET-OMat and PET-OMATPES, relaxation in each (11 atoms): 29 s on 4 vCPUs (Intel Xeon)", "time_is_shared_with": ["PET-MAD", "PET-OMATPES", "MACE-MPA-0"]}, {"method": "PET-OMATPES (a learned potential that was trained on r²SCAN), at its own relaxed structure and not DFT's", "program": "UPET 0.3.1; MACE 0.3.16; ASE 3.30", "calculation": "a look by learned potentials", "values": {"volume": 9.35}, "vCPU_hours": 0.24, "longest_run": "The learned potentials MACE-MPA-0, PET-MAD, PET-OMat and PET-OMATPES, relaxation in each (11 atoms): 29 s on 4 vCPUs (Intel Xeon)", "time_is_shared_with": ["PET-MAD", "PET-OMat", "MACE-MPA-0"]}], "the local density approximation": [{"method": "LDA", "program": "our DFT code", "values": {"volume": 8.94, "a": 3.075, "c": 3.274}, "vCPU_hours": 0.028, "longest_run": "Our DFT code, LDA relaxation (3 atoms, 9,680 k-points, 6 steps): 9 s on 4 vCPUs (AMD EPYC)"}], "GGAs": [{"method": "AM05", "program": "VASP 6.6.1", "values": {"volume": 9.06, "a": 3.096, "c": 3.274}}, {"method": "BLYP", "program": "our DFT code", "values": {"volume": 9.59, "a": 3.114, "c": 3.425}, "vCPU_hours": 0.023, "longest_run": "Our DFT code, BLYP relaxation (3 atoms, 8,379 k-points, 6 steps): 6 s on 4 vCPUs (AMD EPYC)"}, {"method": "PBE", "program": "VASP 6.6.1", "values": {"volume": 9.28, "a": 3.11, "c": 3.325}}, {"method": "PBE", "program": "our DFT code", "values": {"volume": 9.28, "a": 3.109, "c": 3.326}, "vCPU_hours": 0.023, "longest_run": "Our DFT code, PBE relaxation (3 atoms, 8,820 k-points, 5 steps): 7 s on 4 vCPUs (AMD EPYC)"}, {"method": "PBEsol", "program": "our DFT code", "values": {"volume": 9.1, "a": 3.096, "c": 3.287}, "vCPU_hours": 0.03, "longest_run": "Our DFT code, PBEsol relaxation (3 atoms, 8,820 k-points, 6 steps): 9 s on 4 vCPUs (AMD EPYC)"}, {"method": "PBEsol", "program": "VASP 6.6.1", "values": {"volume": 9.1, "a": 3.097, "c": 3.287}}, {"method": "revPBE", "program": "our DFT code", "values": {"volume": 9.38, "a": 3.121, "c": 3.337}, "vCPU_hours": 0.023, "longest_run": "Our DFT code, revPBE relaxation (3 atoms, 8,820 k-points, 6 steps): 7 s on 4 vCPUs (AMD EPYC)"}, {"method": "RPBE", "program": "our DFT code", "values": {"volume": 9.41, "a": 3.124, "c": 3.341}, "vCPU_hours": 0.023, "longest_run": "Our DFT code, RPBE relaxation (3 atoms, 8,820 k-points, 6 steps): 7 s on 4 vCPUs (AMD EPYC)"}], "GGAs with dispersion forces": [{"method": "BEEF-vdW", "program": "VASP 6.6.1", "values": {"volume": 9.29, "a": 3.109, "c": 3.329}}, {"method": "optB86b-vdW", "program": "VASP 6.6.1", "values": {"volume": 9.25, "a": 3.105, "c": 3.323}}, {"method": "optB88-vdW", "program": "VASP 6.6.1", "values": {"volume": 9.34, "a": 3.104, "c": 3.359}}, {"method": "PBE+D3", "program": "our DFT code", "values": {"volume": 9.03, "a": 3.083, "c": 3.291}, "vCPU_hours": 0.03, "longest_run": "Our DFT code, PBE+D3 relaxation (3 atoms, 9,680 k-points, 5 steps): 9 s on 4 vCPUs (AMD EPYC)"}, {"method": "rev-vdW-DF2", "program": "VASP 6.6.1", "values": {"volume": 9.24, "a": 3.103, "c": 3.324}}, {"method": "revPBE+D3", "program": "our DFT code", "values": {"volume": 8.89, "a": 3.068, "c": 3.271}, "vCPU_hours": 0.026, "longest_run": "Our DFT code, revPBE+D3 relaxation (3 atoms, 9,680 k-points, 6 steps): 7 s on 4 vCPUs (AMD EPYC)"}, {"method": "rVV10", "program": "VASP 6.6.1", "values": {"volume": 9.38, "a": 3.112, "c": 3.356}}, {"method": "vdW-DF-cx", "program": "VASP 6.6.1", "values": {"volume": 9.2, "a": 3.105, "c": 3.306}}, {"method": "vdW-DF2", "program": "VASP 6.6.1", "values": {"volume": 9.68, "a": 3.108, "c": 3.47}}, {"method": "vdW-DF3-opt2", "program": "VASP 6.6.1", "values": {"volume": 9.21, "a": 3.1, "c": 3.32}}], "meta-GGAs": [{"method": "LAK", "program": "VASP 6.6.1", "values": {"volume": 9.41, "a": 3.113, "c": 3.363}}, {"method": "MS2", "program": "VASP 6.6.1", "values": {"volume": 9.17, "a": 3.074, "c": 3.362}}, {"method": "revTPSS", "program": "VASP 6.6.1", "values": {"volume": 9.14, "a": 3.098, "c": 3.297}}, {"method": "r²SCAN", "program": "our DFT code", "values": {"volume": 9.23, "a": 3.103, "c": 3.322}, "vCPU_hours": 0.033, "longest_run": "Our DFT code, r²SCAN relaxation (3 atoms, 8,820 k-points, 6 steps): 8 s on 4 vCPUs (AMD EPYC)"}, {"method": "r²SCAN", "program": "VASP 6.6.1", "values": {"volume": 9.24, "a": 3.103, "c": 3.322}}, {"method": "r²SCAN", "program": "ABINIT 10.8.3", "values": {"volume": 9.22, "a": 3.103, "c": 3.318}}, {"method": "r²SCAN+D3", "program": "our DFT code", "values": {"volume": 9.12, "a": 3.091, "c": 3.305}, "vCPU_hours": 0.028, "longest_run": "Our DFT code, r²SCAN+D3 relaxation (3 atoms, 8,820 k-points, 5 steps): 7 s on 4 vCPUs (AMD EPYC)"}, {"method": "r²SCAN+D4", "program": "our DFT code", "values": {"volume": 9.15, "a": 3.097, "c": 3.305}, "vCPU_hours": 0.039, "longest_run": "Our DFT code, r²SCAN+D4 relaxation (3 atoms, 8,820 k-points, 6 steps): 16 s on 4 vCPUs (Intel Xeon)"}, {"method": "r²SCAN+rVV10", "program": "our DFT code", "values": {"volume": 9.2, "a": 3.1, "c": 3.315}, "vCPU_hours": 0.041, "longest_run": "Our DFT code, r²SCAN+rVV10 relaxation (3 atoms, 8,820 k-points, 6 steps): 5 s on 16 vCPUs (AMD EPYC)"}, {"method": "r²SCAN-L", "program": "VASP 6.6.1", "values": {"volume": 9.26, "a": 3.1, "c": 3.34}}, {"method": "SCAN", "program": "VASP 6.6.1", "values": {"volume": 9.2, "a": 3.093, "c": 3.333}}], "hybrid functionals": [{"method": "B3LYP", "program": "our DFT code", "values": {"volume": 9.35, "a": 3.104, "c": 3.362}, "vCPU_hours": 0.63, "longest_run": "Our DFT code, B3LYP relaxation (3 atoms, 10×10×10 k-mesh, 5 steps): 46 s on 16 vCPUs (AMD EPYC)"}, {"method": "HSE06", "program": "our DFT code", "values": {"volume": 9.11, "a": 3.097, "c": 3.289}, "vCPU_hours": 0.51, "longest_run": "Our DFT code, HSE06 relaxation (3 atoms, 10×10×10 k-mesh, 4 steps): 46 s on 16 vCPUs (AMD EPYC)"}, {"method": "HSE06", "program": "VASP 6.6.1", "values": {"volume": 9.11, "a": 3.085, "c": 3.317}}, {"method": "HSE06+D3", "program": "our DFT code", "values": {"volume": 8.81, "a": 3.066, "c": 3.248}, "vCPU_hours": 0.63, "longest_run": "Our DFT code, HSE06+D3 relaxation (3 atoms, 10×10×10 k-mesh, 5 steps): 65 s on 16 vCPUs (Intel Xeon)"}, {"method": "HSEsol", "program": "our DFT code", "values": {"volume": 8.99, "a": 3.088, "c": 3.267}, "vCPU_hours": 0.57, "longest_run": "Our DFT code, HSEsol relaxation (3 atoms, 10×10×10 k-mesh, 5 steps): 44 s on 16 vCPUs (AMD EPYC)"}, {"method": "PBE0", "program": "our DFT code", "values": {"volume": 9.1, "a": 3.098, "c": 3.284}, "vCPU_hours": 1.9, "longest_run": "Our DFT code, PBE0 single point (3 atoms, 10×10×10 k-mesh, spin-polarised): 5.3 min on 16 vCPUs (Intel Xeon)"}, {"method": "r²SCAN0", "program": "our DFT code", "values": {"volume": 9.07, "a": 3.1, "c": 3.271}, "vCPU_hours": 1.1, "longest_run": "Our DFT code, r²SCAN0 single point (3 atoms, 10×10×10 k-mesh, spin-polarised): 1.9 min on 16 vCPUs (AMD EPYC)"}, {"method": "r²SCANh", "program": "our DFT code", "values": {"volume": 9.16, "a": 3.101, "c": 3.301}, "vCPU_hours": 0.84, "longest_run": "Our DFT code, r²SCANh relaxation (3 atoms, 10×10×10 k-mesh, 4 steps): 2.0 min on 16 vCPUs (AMD EPYC)"}]}, "without_a_value": [{"methods": ["OFR2 in VASP"], "why": "Our set-up doesn't run it."}]}